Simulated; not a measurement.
{"formula": "Cr3Ni12In", "space_group": "P4/mmm", "property": "plasma frequency and Fermi velocity", "method": {"name": "r²SCAN", "program": "The DFT code and BoltzTraP2 26.3.1", "known_error": "In our tests on 28 metals, its plasma frequencies missed the measured ones by 13% in the median and were mostly too high, most of all in the magnets Fe and FeSn, at 1.7 and 2.6 times the measured."}, "notes": ["BoltzTraP2 interpolated the bands from 735 irreducible k-points. The sums over the Fermi surface are at 300 K, without spin–orbit coupling. The plasma frequency is Drude's, unscreened. All electrons are taken to have one mean free path λ, which isn't calculated. Correlations that make electrons heavier are left out.", "These are the figures of the magnetic order that is given, and can change much with that order.", "The remaining notes are on the crystal's structure and ground state.", "r²SCAN puts the magnetic metals Cr, Fe and Co too low in energy beside many of their compounds, so one that has been made can seem unstable, most of all where that element is among its competing phases.", "r²SCAN can give a metal moments that are too large, or that the real one lacks, and can choose the wrong order."], "caution": "The crystal's structure or ground state is in some doubt; see the notes after the results.", "structure": {"cell": {"a": 3.573, "c": 14.255}, "sites": [["Cr", "1a", 0, 0, 0], ["Cr", "2g", 0, 0, 0.2439], ["Ni", "1c", 0.5, 0.5, 0], ["Ni", "1d", 0.5, 0.5, 0.5], ["Ni", "2h", 0.5, 0.5, 0.2437], ["Ni", "4i", 0, 0.5, 0.1223], ["Ni", "4i", 0, 0.5, 0.3638], ["In", "1b", 0, 0, 0.5]], "relaxed_in": "r²SCAN", "starting_structure": "a guess, made by putting other elements into a known structure and scaling its cell"}, "values": {"plasma_frequency_eV": 2.78, "rms_fermi_velocity_1e5_m_per_s": 1.87, "resistivity_times_mean_free_path_1e-16_ohm_m2": 14.5, "lowest_plasma_frequency_eV": 2.17, "highest_plasma_frequency_eV": 3.04, "resistivity_times_mean_free_path_along_best_axis_1e-16_ohm_m2": 11.8, "resistivity_times_mean_free_path_along_worst_axis_1e-16_ohm_m2": 26.7, "spin_polarisation_of_current_percent": 13}, "ground_state": {"method": "r²SCAN", "program": "dft", "energy_above_hull_meV_per_atom": 38, "magnetic_order": "ferrimagnetic", "kind_of_order_is_decided_in_this_method": false}, "notes_on_the_results": {"notes": ["The plasma frequency is 3.04 eV in the ab plane and 2.17 along c, with a root mean square of 2.78.", "The resistivity times λ is 11.8 × 10⁻¹⁶ Ω m² in the ab plane and 26.7 along c, with a harmonic mean of 14.5.", "The mean plasma frequency is 2.09 eV for the majority spin and 1.84 eV for the minority spin, which add in squares. In these sums the two spins have 0.89 and 0.08 states per eV and atom, with root-mean-square velocities of 1.46 and 4.41 × 10⁵ m/s. With one relaxation time, the current's spin polarisation is 13%, in favour of the majority spin.", "The remaining notes are on the crystal's structure and ground state.", "The magnetic order is undecided, since the lowest states are too close to rank with confidence."]}, "run_times": {"this_property": ["r²SCAN single point with band energies, 13 runs (16 atoms, 1,352 k-points, spin-polarised): from 41 s (bands at 160 k-points) to 1.9 min (bands at 245 k-points) on 16 vCPUs, summing to 14 min.", "BoltzTraP2, band interpolation and Boltzmann transport, 4 runs (16 atoms, 35 bands): from 7 s (56 irreducible k-points) to 19 s (735 irreducible k-points) on 4 vCPUs (AMD EPYC), summing to 44 s.", "Together these used 3.9 vCPU-hours."]}}